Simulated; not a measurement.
{"formula": "Ca2MnTaO6", "space_group": "P2_1/m", "property": "lattice thermal conductivity", "of": {"temperature_K": 600}, "method": {"name": "the phonons' Boltzmann equation with three-phonon, four-phonon and isotope scattering but none by spins, and wave-like tunnelling between branches, on forces from r²SCAN+U", "program": "The DFT code, phono3py 4.13 and FourPhonon 1.3, with our own scripts for the force constants", "known_error": "In our test of r²SCAN near 300 K on 7 crystals with such strongly damped phonons, it was typically a factor of 1.4 from the measured value, and mostly too low. None of those was a metal or a magnet, or held hydrogen."}, "notes": ["The crystal is taken as perfectly ordered, and any mixing of its elements on one kind of site, as in a solid solution, would usually lower the conductivity, and greatly if their masses differ widely.", "The conductivity is a mean over directions, for the perfect lattice as it is at 0 K, whether or not that survives to this temperature.", "The force constants were fitted to the forces in 36 randomly displaced supercells, with Born charges found by perturbation theory with PBEsol+U, on the crystal as relaxed in that, with a U of 3.9 eV on Mn.", "The forces are those of the antiferromagnetic state that was calculated, at 0 K. Heat that the spins carry is left out, and so is their scattering of phonons. That scattering would lower the lattice's part, above all where the spins are disordered. In our test at 300 K, MnF₂, MnO and MnTe, and NiO and Fe₂O₃ with a U, came out at 0.7 to 1.4 times their measured conductivities, but Cr₂O₃ at 3.4 times.", "The strongest bonds set the cubic forces' share, which says little of a loosely held atom.", "The carriers' medians are weighted by the heat that each mode carries, and that of the free path needn't be the product of the other two. These medians follow whichever modes still carry the heat, so more scattering can raise them.", "Branches are counted from the lowest at each wavevector.", "The phonons' mesh has 315 wavevectors, and a listed mode's share of the heat is that of all its equivalent wavevectors together. The modes nearest Γ also stand for the longer waves that the mesh misses, so their shares, and those of the lowest frequencies, depend on the mesh.", "Tunnelling between branches is in the conductivity, and is left out of the shares of the heat and of the medians.", "The grains' walls are taken to scatter every phonon. The values by axis within one grain have the bulk crystal's tunnelling.", "The heat capacity and the diffusivity too are the vibrations' alone.", "Wavevectors q are in the reciprocal axes of the conventional cell.", "The values leave out spin–orbit coupling.", "The remaining notes are on the crystal's structure and ground state.", "A real form can lie above another if it is made at high pressure or temperature. DFT can also misrank two forms, as r²SCAN puts rutile above anatase, and hcp Co above bcc.", "In our tests on oxides, the gap in r²SCAN with a U missed measured ones by 0.5 eV on average, and was about as often too wide as too narrow.", "r²SCAN+U can choose the wrong magnetic order, or give one to a crystal that really has none."], "caution": "Some of these results are doubtful; see the notes after them.", "values": {"conductivity_W_per_m_K": 2.8, "conductivity_by_axis_W_per_m_K": {"a": 2.6, "b": 3.2, "c": 2.5}, "principal_conductivities_W_per_m_K": [2.1, 3.1, 3.2], "isotopically_pure_conductivity_W_per_m_K": 2.8, "conductivity_in_100_nm_grains_W_per_m_K": 2.5, "conductivity_by_axis_within_one_100_nm_grain_W_per_m_K": {"a": 2.3, "b": 2.9, "c": 2.2}, "frequency_below_which_heat_is_carried_in_100_nm_grains_cm-1": {"50%": 83, "90%": 397}, "percent_of_heat_by_the_lowest_three_branches_in_100_nm_grains": 62, "lattice_thermal_diffusivity_mm2_per_s": 0.85, "isochoric_heat_capacity_MJ_per_m3_K": 3.29, "heat_carriers": {"median_free_path_nm": 9.9, "median_speed_km_per_s": 3.2, "median_lifetime_ps": 2.9, "percent_of_heat_capacity_that_carries_half_the_heat": 0.69}, "frequency_below_which_heat_is_carried_cm-1": {"50%": 75, "90%": 361}, "percent_of_heat_by_frequency_cm-1": {"0 to 100": 66, "100 to 200": 15, "200 to 300": 5, "300 to 400": 5, "400 to 500": 3, "500 to 600": 3, "over 600": 3}, "percent_of_heat_by_branch": {"1": 19, "2": 24, "3": 25, "4": 2, "5": 3, "6": 2, "7 to 60": 26}, "modes_that_carry_the_most_heat": [{"branch": 3, "at": "q = (1/9, 0, 0)", "equivalent_wavevectors": 2, "frequency_cm-1": 46, "speed_km_per_s": 6.7, "lifetime_ps": 12, "percent_of_heat": 4.6}, {"branch": 3, "at": "q = (0, 0, 1/7)", "equivalent_wavevectors": 2, "frequency_cm-1": 56, "speed_km_per_s": 6.4, "lifetime_ps": 7.5, "percent_of_heat": 3.5}, {"branch": 3, "at": "q = (0, 1/5, 0)", "equivalent_wavevectors": 2, "frequency_cm-1": 62, "speed_km_per_s": 6.8, "lifetime_ps": 5.4, "percent_of_heat": 3.0}, {"branch": 3, "at": "q = (0, 1/5, 1/7)", "equivalent_wavevectors": 4, "frequency_cm-1": 83, "speed_km_per_s": 6.3, "lifetime_ps": 3.6, "percent_of_heat": 2.7}, {"branch": 3, "at": "q = (1/9, 1/5, 0)", "equivalent_wavevectors": 4, "frequency_cm-1": 75, "speed_km_per_s": 6.3, "lifetime_ps": 3.4, "percent_of_heat": 2.5}, {"branch": 2, "at": "q = (1/9, 0, 0)", "equivalent_wavevectors": 2, "frequency_cm-1": 27, "speed_km_per_s": 3.8, "lifetime_ps": 19, "percent_of_heat": 2.3}, {"branch": 2, "at": "q = (0, 0, 1/7)", "equivalent_wavevectors": 2, "frequency_cm-1": 34, "speed_km_per_s": 3.9, "lifetime_ps": 13, "percent_of_heat": 2.2}, {"branch": 2, "at": "q = (0, 1/5, 0)", "equivalent_wavevectors": 2, "frequency_cm-1": 36, "speed_km_per_s": 4.0, "lifetime_ps": 10, "percent_of_heat": 2.0}], "heat_capacity_weighted_anharmonic_linewidth_percent_of_frequency": 5.1, "cubic_forces_at_classical_thermal_displacements_percent_of_harmonic": 21, "four_phonon_percent_of_heat_carrying_phonons_scattering": 11, "tunnelling_percent_of_conductivity": 30}, "structure": {"cell": {"a": 5.46, "b": 7.622, "c": 5.68, "beta": 94.12}, "sites": [["Ca", "2e", 0.0058, 0.25, 0.4323], ["Ca", "2e", 0.4818, 0.25, 0.9527], ["Mn", "2a", 0, 0, 0], ["Ta", "2d", 0.5, 0, 0.5], ["O", "2e", 0.5976, 0.25, 0.5288], ["O", "2e", 0.9078, 0.25, 0.0242], ["O", "4f", 0.2193, 0.0476, 0.6855], ["O", "4f", 0.296, 0.0481, 0.2025]], "relaxed_in": "r²SCAN+U (U = 1.7 eV on Mn)", "starting_structure": "a calculated one from the Materials Project"}, "ground_state": {"method": "r²SCAN+U", "program": "dft", "energy_above_hull_meV_per_atom": 13, "magnetic_order": "antiferromagnetic"}, "notes_on_the_results": {"notes": ["The direction of the lowest principal value lies 37° from c.", "The conductivity would be 9% higher without four-phonon scattering, and unchanged in the relaxation-time approximation.", "Our own correction for the longest sound waves, which phono3py's mesh samples poorly, gives 11% of the conductivity.", "Tunnelling isn't calculated again for the mean values without four-phonon scattering, with one isotope of each element and in grains, but is held at 0.84 W/(m K).", "By the fitted force constants, the lowest optical mode at Γ is 107 cm⁻¹, with 54% of its kinetic energy on Ta, 17% on O, 16% on Ca and 13% on Mn; and the lowest mode of the waves that double the cell, at q = (0, 1/2, 0), is 76 cm⁻¹, moving the atoms mostly along a, with 49% of its kinetic energy on Ta, 22% on O, 17% on Ca and 12% on Mn.", "At 600 K its phonons are strongly damped. Heat then also shifts their frequencies, which is left out, and can change the value by a third or more.", "A separate calculation of its harmonic spectrum, by frozen waves, found no imaginary mode at its own wavevectors.", "The remaining notes are on the crystal's structure and ground state.", "The crystal lies 13 meV per atom above another structure of this formula, one built by analogy with a form of Ca₂CrTaO₆, in space group P-1."]}, "run_times": {"this_property": ["Drawing of randomly displaced supercells: 3 s on 4 vCPUs (AMD EPYC).", "r²SCAN+U single point, 40 runs (spin-polarised): from 84 s (160 atoms, 4 k-points) to 9.6 min (200 atoms, 12 k-points) on 16 vCPUs, summing to 2.0 h.", "PBEsol+U single point, 3 runs (40 atoms, spin-polarised): from 13 s (24 k-points) to 33 s (105 k-points) on 16 vCPUs (AMD EPYC), summing to 60 s.", "PBEsol+U search for the lowest filling of the orbitals (40 atoms, 6 k-points, spin-polarised, light settings): 11 s on 4 vCPUs (AMD EPYC).", "PBEsol+U relaxation (40 atoms, 40 k-points, spin-polarised, 6 steps): 35 s on 16 vCPUs (AMD EPYC).", "PBEsol+U single point with band energies, 3 runs (40 atoms, 105 k-points, spin-polarised): from 49 s (bands at 39 k-points) to 86 s (bands at 47 k-points) on 16 vCPUs (AMD EPYC), summing to 3.5 min.", "PBEsol+U DFPT permittivity and Born charges with their ground state (40 atoms, 48 k-points, 192-point k-mesh for the field's response in a reduced basis, spin-polarised): 12 min on 32 vCPUs (AMD EPYC).", "phono3py and FourPhonon, phonon Boltzmann transport with three-phonon scattering and randomly sampled four-phonon processes, after a fit of force constants to given forces (20 atoms, 315 three-phonon q-points): 9.5 min on 16 vCPUs (AMD EPYC).", "Together these used 43 vCPU-hours."]}}